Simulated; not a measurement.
{"formula": "Ag2SbO4", "space_group": "P4_122", "property": "electric field gradients and quadrupole couplings", "method": {"name": "r²SCAN", "program": "dft", "known_error": "In our tests on 74 crystals, none a known magnet or with a U, 83 quadrupole couplings lay typically 10% from the measured ones, but small ones can be far off, and in four salts with nearly degenerate d orbitals Fe's Mössbauer splittings were mostly 1.6 to 3 times too large."}, "notes": ["The gradients are for atoms at rest. Vzz is the tensor's principal value of largest size. A coupling is the size of eQVzz/h, for the isotope's tabulated quadrupole moment Q (Stone, IAEA, INDC(NDS)-0833, 2021). A site's number counts its element's sites in the structure's order.", "Spin–orbit coupling is left out, which can move the gradients at and beside Sb. In our tests it moved some heavy elements' by next to nothing, and Bi's in Bi₂Se₃ by over half.", "The gradients are those of the magnetic state, whose order, uneven filling of the orbitals or slight distortion can give a site a gradient or an asymmetry that the structure's symmetry forbids. Where it makes a site's atoms differ, the largest is given. An NQR line leaves out the hyperfine field of that order, which would split it.", "The remaining notes are on the crystal's structure and ground state.", "r²SCAN can choose the wrong magnetic order, or give one to a crystal that really has none."], "caution": "Some of these results are doubtful; see the notes after them.", "values": {"sites": {"Ag1": {"Vzz_1e21_V_per_m2": 11.6, "asymmetry": 0.09}, "Ag2": {"Vzz_1e21_V_per_m2": 8.14, "asymmetry": 0.62}, "Sb": {"Vzz_1e21_V_per_m2": -4.71, "asymmetry": 0.76, "Vzz_axis": "at 59° to its shortest bond (to O)", "isotope": "121Sb", "quadrupole_coupling_size_MHz": 61.9, "highest_NQR_line_MHz": 17.0}, "O1": {"Vzz_1e21_V_per_m2": -6.8, "asymmetry": 0.83, "isotope": "17O", "quadrupole_coupling_size_MHz": 4.21, "highest_NQR_line_MHz": 1.14}, "O2": {"Vzz_1e21_V_per_m2": -7.5, "asymmetry": 0.86, "isotope": "17O", "quadrupole_coupling_size_MHz": 4.64, "highest_NQR_line_MHz": 1.26}}}, "structure": {"cell": {"a": 6.739, "c": 8.661}, "sites": [["Ag", "4a", 0, 0.2683, 0], ["Ag", "4c", 0.2158, 0.2158, 0.375], ["Sb", "4b", 0.5, 0.2676, 0], ["O", "8d", 0.066, 0.2869, 0.7539], ["O", "8d", 0.2907, 0.487, 0.9798]], "relaxed_in": "r²SCAN", "starting_structure": "a calculated one from the Alexandria database"}, "ground_state": {"method": "r²SCAN", "program": "dft", "energy_above_hull_meV_per_atom": 78, "magnetic_order": "antiferromagnetic"}, "notes_on_the_results": {"notes": ["By Löwdin's projections, Sb's p orbital along the axis of Vzz holds 0.61 electrons, and the two across it 0.59 each on average. These counts move charge from anions to cations, so they compare only between sites with like neighbours, and to about 0.03 electron. In our tests an imbalance of under 0.2 electron followed the gradient poorly.", "Where the asymmetry is near 1, Vzz's sign and axis say little.", "The remaining notes are on the crystal's structure and ground state.", "The ground state's band edges weren't searched for again with spin–orbit coupling, so its gap with that may be too wide.", "Without a U, the gap in r²SCAN of a compound with moments on an open d shell can be several times too narrow."]}, "run_times": {"this_property": ["r²SCAN single point with electric field gradients (56 atoms, 108 k-points, spin-polarised): 2.1 min on 16 vCPUs (AMD EPYC).", "r²SCAN single point (56 atoms, 108 k-points, spin-polarised): 2.8 min on 16 vCPUs (AMD EPYC).", "Together these used 78 vCPU-minutes."]}}